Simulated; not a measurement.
{"formula": "NbCuGaAl", "space_group": "Pmmm", "property": "electric field gradients and quadrupole couplings", "method": {"name": "r²SCAN", "program": "dft", "known_error": "In our tests on 74 crystals, 83 quadrupole couplings of various elements lay typically 10% from the measured ones, and within 25% four times in five, though small ones can be far off."}, "notes": ["The gradients are for atoms at rest. Vzz is the tensor's principal value of largest size. A coupling is the size of eQVzz/h, for the isotope's tabulated quadrupole moment Q (Stone, IAEA, INDC(NDS)-0833, 2021)."], "caution": "Some of these results are doubtful; see the notes after them.", "values": {"sites": {"Nb": {"Vzz_1e21_V_per_m2": -1.8, "asymmetry": 0.69, "isotope": "93Nb", "quadrupole_coupling_size_MHz": 13.9, "highest_NQR_line_MHz": 2.22}, "Cu": {"Vzz_1e21_V_per_m2": 4.64, "asymmetry": 0.27, "Vzz_axis": "along a", "isotope": "63Cu", "quadrupole_coupling_size_MHz": 24.7, "highest_NQR_line_MHz": 12.5}, "Ga": {"Vzz_1e21_V_per_m2": 8.73, "asymmetry": 0.19, "isotope": "69Ga", "quadrupole_coupling_size_MHz": 36.1, "highest_NQR_line_MHz": 18.2}, "Al": {"Vzz_1e21_V_per_m2": 3.02, "asymmetry": 0.49, "isotope": "27Al", "quadrupole_coupling_size_MHz": 10.7, "highest_NQR_line_MHz": 3.08}}}, "structure": {"cell": {"a": 3.776, "b": 3.914, "c": 3.971}, "sites": [["Nb", "1a", 0, 0, 0], ["Cu", "1g", 0, 0.5, 0.5], ["Ga", "1f", 0.5, 0.5, 0], ["Al", "1d", 0.5, 0, 0.5]], "relaxed_in": "r²SCAN", "starting_structure": "a calculated one from the Alexandria database"}, "ground_state": {"method": "r²SCAN", "program": "dft", "energy_above_hull_meV_per_atom": 29, "magnetic_order": "none"}, "notes_on_the_results": {"notes": ["By Löwdin's projections, Cu's d orbitals hold 9.68 electrons, and dxy + dx²−y² − (dxz + dyz)/2 − dz² is −0.03, with z along the axis of Vzz. These counts move charge from anions to cations, so they compare only between sites with like neighbours, and to about 0.03 electron. A positive imbalance makes Vzz more positive, but uneven p orbitals, which aren't counted, often outweigh it.", "At Nb, Ga and Al, a coarser mesh of k-points may change the gradient by up to a quarter, or by 0.04 × 10²¹ V/m² where it is small."]}, "run_times": {"this_property": ["r²SCAN single point with electric field gradients, 2 runs (4 atoms): 13 s (6,720 k-points) and 26 s (16,800 k-points) on 16 vCPUs (AMD EPYC).", "r²SCAN single point (4 atoms, 3,456 k-points): 35 s on 4 vCPUs (AMD EPYC).", "Together these used 13 vCPU-minutes."]}}